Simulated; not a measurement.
{"formula": "C9H7BN10", "space_group": "P-1", "property": "spin–orbit splittings at the band edges", "method": {"name": "r²SCAN with spin–orbit coupling", "program": "dft", "known_error": "In our tests on 11 semiconductors with no atom heavier than tellurium, r²SCAN's split-off energies were typically 5% under the measured ones (in Carrier and Wei, arXiv:cond-mat/0403409), while its gaps are usually too narrow, and its spin splittings have had only one test against measurement (Sakano et al., arXiv:1205.3005)."}, "notes": ["The bands, and so the gap, were made self-consistent with spin–orbit coupling, with no atom moved.", "The crystal has an inversion, which with time reversal keeps every level twofold, so no band's spins are split.", "Coordinates of k are in the reciprocal axes of the conventional cell.", "The remaining notes are on the crystal's structure and ground state.", "In a crystal of molecules, the gap in r²SCAN+rVV10 was typically 35 to 45% narrower than by G₀W₀ in our tests."], "values": {"r²SCAN_gap_without_the_coupling_eV": 2.74, "r²SCAN_gap_with_the_coupling_eV": 2.74, "valence_top_at": "near k = (−0.35, 0.06, 0.02)", "conduction_bottom_at": "near k = (0.08, 0.37, −0.42)", "valence_spin_splitting_meV": 0, "valence_spin_splitting_coefficient_α_eV_Å": 0, "conduction_spin_splitting_meV": 0, "conduction_spin_splitting_coefficient_α_eV_Å": 0}, "structure": {"cell": {"a": 7.05, "b": 8.084, "c": 11.448, "alpha": 104.58, "beta": 96.15, "gamma": 112.56}, "sites": [["C", "2i", 0.2218, 0.4037, 0.1055], ["C", "2i", 0.2286, 0.2269, 0.0677], ["C", "2i", 0.2326, 0.5018, 0.0228], ["C", "2i", 0.2432, 0.1487, 0.9494], ["C", "2i", 0.2467, 0.4264, 0.9003], ["C", "2i", 0.2507, 0.246, 0.8626], ["C", "2i", 0.2549, 0.5254, 0.8148], ["C", "2i", 0.2694, 0.4484, 0.6968], ["C", "2i", 0.2715, 0.2713, 0.664], ["H", "2i", 0.2098, 0.4624, 0.1991], ["H", "2i", 0.223, 0.1496, 0.1329], ["H", "2i", 0.2274, 0.6381, 0.0488], ["H", "2i", 0.2479, 0.0127, 0.9234], ["H", "2i", 0.2507, 0.6622, 0.8427], ["H", "2i", 0.2805, 0.5208, 0.6284], ["H", "2i", 0.2825, 0.2061, 0.5719], ["B", "2i", 0.2535, 0.9643, 0.6919], ["N", "2i", 0.0606, 0.8153, 0.7137], ["N", "2i", 0.1169, 0.2248, 0.3396], ["N", "2i", 0.2095, 0.8654, 0.2435], ["N", "2i", 0.2463, 0.6478, 0.4277], ["N", "2i", 0.2508, 0.7819, 0.4927], ["N", "2i", 0.2547, 0.9296, 0.5542], ["N", "2i", 0.2602, 0.1713, 0.7418], ["N", "2i", 0.2899, 0.2739, 0.3835], ["N", "2i", 0.3806, 0.9485, 0.2417], ["N", "2i", 0.4432, 0.9573, 0.7664]], "relaxed_in": "r²SCAN+rVV10", "starting_structure": "a measured one from the Crystallography Open Database"}, "ground_state": {"method": "r²SCAN+rVV10", "program": "dft", "energy_above_hull_meV_per_atom": 383, "magnetic_order": "none"}, "notes_on_the_results": {"notes": ["Without the coupling, neither edge is a threefold level that lies clear of the other bands, so no split-off energy is given.", "The remaining notes are on the crystal's structure and ground state.", "Its volume ends 5% smaller than in the measured structure from which it began. The calculation leaves out thermal and zero-point expansion."]}, "run_times": {"this_property": ["r²SCAN single point, 2 runs (54 atoms): 6 s (18 k-points) and 15 s (90 k-points) on 16 vCPUs (AMD EPYC).", "r²SCAN single point with band energies, 3 runs (54 atoms, 18 k-points): from 7 s (bands at 15 k-points) to 29 s (bands at 53 k-points) on 16 vCPUs, summing to 62 s.", "r²SCAN+SOC single point with band energies (54 atoms, 18 k-points, with a search for the band edges over many further k-points): 36 s on 16 vCPUs (AMD EPYC).", "Together these used 32 vCPU-minutes."]}}